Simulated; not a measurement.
{"formula": "MgGeO3", "space_group": "Cmcm", "property": "shifts of the vibrations at Γ with pressure", "method": {"name": "harmonic modes at Γ, from force constants by perturbation theory in r²SCAN, in cells with 2% less and more volume, with the shape and atoms relaxed", "program": "The DFT code, with our own scripts for the modes and their slopes", "known_error": "In our tests on 14 insulators without moments, half of 62 measured slopes, all under 10 cm⁻¹ per GPa, were met within 0.4, and nine in ten within 1.1."}, "notes": ["A Grüneisen parameter is −d ln ν/d ln V, and a slope is that times the frequency over the bulk modulus, both at zero pressure and 0 K.", "In our tests, two codes' Grüneisen parameters differed by up to 0.15 for lines above 170 cm⁻¹, and mostly by up to 0.4 for those from 90 to 150, and none under 90 was compared. For a line near 90 cm⁻¹ that pressure softens fast, they were −5.9 and −4.4.", "Polar modes are taken at their transverse frequencies.", "The remaining notes are on the crystal's structure and ground state.", "The gap in r²SCAN is typically 20 to 30% too narrow, by our tests."], "caution": "The crystal's structure or ground state is in some doubt; see the notes after the results.", "values": {"highest_mode_slope_cm-1_per_GPa": 5.0, "highest_mode_gruneisen_parameter": 1.25, "least_gruneisen_parameter_of_modes_from_50_cm-1": 0.6, "modes": [{"frequency_cm-1": 128, "symmetry": "Au", "allowed_in": "neither Raman nor infrared", "gruneisen_parameter": 0.6, "slope_cm-1_per_GPa": 0.4, "kinetic_energy_and_motion": "Ge 80%, O 20%"}, {"frequency_cm-1": 134, "symmetry": "B1u", "allowed_in": "infrared", "gruneisen_parameter": 8.6, "slope_cm-1_per_GPa": 6.1, "kinetic_energy_and_motion": "Mg 80%, O 15%; stretches Mg–O"}, {"frequency_cm-1": 181, "symmetry": "B1g", "allowed_in": "Raman", "gruneisen_parameter": 2.98, "slope_cm-1_per_GPa": 2.9, "kinetic_energy_and_motion": "Mg 83%, O 17%"}, {"frequency_cm-1": 201, "symmetry": "B3u", "allowed_in": "infrared", "gruneisen_parameter": 1.85, "slope_cm-1_per_GPa": 2.0, "kinetic_energy_and_motion": "Mg 63%, Ge 28%"}, {"frequency_cm-1": 212, "symmetry": "B1u", "allowed_in": "infrared", "gruneisen_parameter": 1.52, "slope_cm-1_per_GPa": 1.7, "kinetic_energy_and_motion": "Ge 60%, O 40%"}, {"frequency_cm-1": 246, "symmetry": "B3g", "allowed_in": "Raman", "gruneisen_parameter": 2.99, "slope_cm-1_per_GPa": 3.9, "kinetic_energy_and_motion": "Mg 92%; stretches Mg–O"}, {"frequency_cm-1": 275, "symmetry": "Ag", "allowed_in": "Raman", "gruneisen_parameter": 2.34, "slope_cm-1_per_GPa": 3.4, "kinetic_energy_and_motion": "Mg 69%, O 31%; stretches Mg–O"}, {"frequency_cm-1": 305, "symmetry": "B2u", "allowed_in": "infrared", "gruneisen_parameter": 1.77, "slope_cm-1_per_GPa": 2.9, "kinetic_energy_and_motion": "Ge 81%, O 19%"}, {"frequency_cm-1": 315, "symmetry": "B1u", "allowed_in": "infrared", "gruneisen_parameter": 1.4, "slope_cm-1_per_GPa": 2.3, "kinetic_energy_and_motion": "O 55%, Ge 43%"}, {"frequency_cm-1": 317, "symmetry": "B3g", "allowed_in": "Raman", "gruneisen_parameter": 1.42, "slope_cm-1_per_GPa": 2.4, "kinetic_energy_and_motion": "O 99%; stretches Mg–O"}, {"frequency_cm-1": 342, "symmetry": "B2u", "allowed_in": "infrared", "gruneisen_parameter": 2.05, "slope_cm-1_per_GPa": 3.7, "kinetic_energy_and_motion": "Mg 60%, O 40%; stretches Mg–O"}, {"frequency_cm-1": 380, "symmetry": "B3u", "allowed_in": "infrared", "gruneisen_parameter": 1.78, "slope_cm-1_per_GPa": 3.6, "kinetic_energy_and_motion": "O 66%, Ge 20%; stretches Mg–O and Ge–O"}, {"frequency_cm-1": 383, "symmetry": "B2g", "allowed_in": "Raman", "gruneisen_parameter": 2.31, "slope_cm-1_per_GPa": 4.7, "kinetic_energy_and_motion": "O 100%; stretches Ge–O"}, {"frequency_cm-1": 402, "symmetry": "Au", "allowed_in": "neither Raman nor infrared", "gruneisen_parameter": 1.94, "slope_cm-1_per_GPa": 4.1, "kinetic_energy_and_motion": "O 80%, Ge 20%; stretches Ge–O"}, {"frequency_cm-1": 406, "symmetry": "B1g", "allowed_in": "Raman", "gruneisen_parameter": 1.86, "slope_cm-1_per_GPa": 4.0, "kinetic_energy_and_motion": "O 96%; stretches Ge–O"}, {"frequency_cm-1": 409, "symmetry": "Ag", "allowed_in": "Raman", "gruneisen_parameter": 1.24, "slope_cm-1_per_GPa": 2.7, "kinetic_energy_and_motion": "O 71%, Mg 29%"}, {"frequency_cm-1": 453, "symmetry": "B1g", "allowed_in": "Raman", "gruneisen_parameter": 0.75, "slope_cm-1_per_GPa": 1.8, "kinetic_energy_and_motion": "O 87%; stretches Mg–O"}, {"frequency_cm-1": 481, "symmetry": "B1u", "allowed_in": "infrared", "gruneisen_parameter": 1.24, "slope_cm-1_per_GPa": 3.1, "kinetic_energy_and_motion": "O 59%, Ge 41%; stretches Ge–O"}, {"frequency_cm-1": 487, "symmetry": "B3u", "allowed_in": "infrared", "gruneisen_parameter": 0.88, "slope_cm-1_per_GPa": 2.3, "kinetic_energy_and_motion": "O 92%"}, {"frequency_cm-1": 515, "symmetry": "B2u", "allowed_in": "infrared", "gruneisen_parameter": 0.71, "slope_cm-1_per_GPa": 1.9, "kinetic_energy_and_motion": "Ge 40%, O 38%, Mg 22%"}, {"frequency_cm-1": 556, "symmetry": "B2u", "allowed_in": "infrared", "gruneisen_parameter": 0.95, "slope_cm-1_per_GPa": 2.8, "kinetic_energy_and_motion": "O 90%"}, {"frequency_cm-1": 574, "symmetry": "Ag", "allowed_in": "Raman", "gruneisen_parameter": 1.04, "slope_cm-1_per_GPa": 3.1, "kinetic_energy_and_motion": "O 99%; stretches Mg–O"}, {"frequency_cm-1": 609, "symmetry": "B3g", "allowed_in": "Raman", "gruneisen_parameter": 0.87, "slope_cm-1_per_GPa": 2.8, "kinetic_energy_and_motion": "O 96%; stretches Ge–O"}, {"frequency_cm-1": 629, "symmetry": "B2u", "allowed_in": "infrared", "gruneisen_parameter": 1.09, "slope_cm-1_per_GPa": 3.6, "kinetic_energy_and_motion": "O 80%, Ge 19%"}, {"frequency_cm-1": 668, "symmetry": "Ag", "allowed_in": "Raman", "gruneisen_parameter": 0.95, "slope_cm-1_per_GPa": 3.4, "kinetic_energy_and_motion": "O 99%; stretches Ge–O and Mg–O"}, {"frequency_cm-1": 681, "symmetry": "B1u", "allowed_in": "infrared", "gruneisen_parameter": 1.54, "slope_cm-1_per_GPa": 5.6, "kinetic_energy_and_motion": "O 98%; stretches Ge–O"}, {"frequency_cm-1": 753, "symmetry": "B3g", "allowed_in": "Raman", "gruneisen_parameter": 1.25, "slope_cm-1_per_GPa": 5.0, "kinetic_energy_and_motion": "O 96%; stretches Ge–O"}], "bulk_modulus_GPa": 189, "percent_change_of_axes_for_1_percent_of_volume": {"a": 0.29, "b": 0.39, "c": 0.32}}, "measured": ["Measured on MgGeO3 (ilmenite, R-3): bulk modulus 187 GPa.", "Measured on MgGeO3 (ilmenite, R-3): bulk modulus 195 GPa (powder, isothermal, diamond anvil cell XRD).", "Measured on MgGeO3 (R-3): bulk modulus 180 GPa (single crystal, high-pressure single-crystal X-ray diffraction)."], "structure": {"cell": {"a": 2.809, "b": 9.342, "c": 6.931}, "sites": [["Mg", "4c", 0, 0.26, 0.25], ["Ge", "4a", 0, 0, 0], ["O", "4c", 0, 0.9169, 0.25], ["O", "8f", 0, 0.3691, 0.5599]], "relaxed_in": "r²SCAN", "starting_structure": "a calculated one from the Materials Project"}, "ground_state": {"method": "r²SCAN", "program": "dft", "energy_above_hull_meV_per_atom": 140, "magnetic_order": "none"}, "notes_on_the_results": {"notes": ["A separate calculation of its harmonic spectrum, by frozen waves, found no imaginary mode at its own wavevectors.", "The remaining notes are on the crystal's structure and ground state.", "The crystal lies 140 meV per atom above another structure of this formula, a measured one (COD 9000963) in space group C2/c."]}, "run_times": {"this_property": ["r²SCAN relaxation in a fixed cell, 6 runs (10 atoms, 432 k-points): from 4 s (1 step) to 9 s (3 steps) on 16 vCPUs (AMD EPYC), summing to 43 s.", "r²SCAN DFPT Γ-point phonons with their ground state, 3 runs (10 atoms, 120 k-points): 12 to 14 s each on 16 vCPUs (Intel Xeon), summing to 39 s.", "Together these used 22 vCPU-minutes."]}}